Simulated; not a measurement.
{"formula": "KCoIO6", "space_group": "P312", "property": "relaxed structure and formation energy", "method": {"name": "r²SCAN", "program": "dft", "known_error": "On oxides and halides in our tests, it missed measured formation enthalpies by 0.07 eV per atom and volumes by 1% on average. Its competing phases and elements may have used any of our builds. Put on one zero, their energies agreed within 0.13 meV per atom in nine of ten, but about one magnetic run in fifty ended in another state."}, "notes": ["A learned potential took the relaxation's first steps, and DFT finished it. No distortion of lower symmetry was looked for, except any that an order of spins or orbitals brings, so the crystal may be unstable against one.", "The values with spin–orbit coupling rest on a further run, with no atom moved and the spins started along c. All the others leave it out.", "The hull is built from a list of measured and predicted phases of these elements, in the same method. Most of those were relaxed by a learned potential and then loosely by DFT, which in a few left the potential's cell as it was.", "In our tests the cohesive energies of 22 transition metals missed by 0.4 eV per atom on average, and a compound carries its elements' errors in proportion.", "Our list of phases has no other structure of this formula, so none was compared.", "Its gap is called direct or indirect in the zone of the magnetic cell, which is 4 times as large as the crystal's primitive cell and folds its bands.", "r²SCAN can choose the wrong magnetic order, or give one to a crystal that really has none."], "caution": "Some of these results are doubtful; see the notes after them.", "structure": {"cell": {"a": 4.974, "c": 6.058}, "sites": [["K", "1a", 0, 0, 0], ["Co", "1d", "1/3", "2/3", 0.5], ["I", "1f", "2/3", "1/3", 0.5], ["O", "6l", 0.0037, 0.3826, 0.6753]], "relaxed_in": "r²SCAN", "before_relaxation": {"source": "a calculated one from the Open Quantum Materials Database", "space_group": "P312", "cell": {"a": 4.977, "c": 5.868}, "sites": [["K", "1a", 0, 0, 0], ["Co", "1d", "1/3", "2/3", 0.5], ["I", "1f", "2/3", "1/3", 0.5], ["O", "6l", 0.0045, 0.3827, 0.6833]]}}, "values": {"formation_energy_eV_per_atom": -0.918, "energy_above_hull_meV_per_atom": 15, "cohesive_energy_eV_per_atom": 3.57, "band_gap_eV": 0.92, "gap_is_direct": true, "least_direct_gap_eV": 0.92, "density_g_per_cm3": 4.11, "volume_Å3_per_atom": 14.42, "magnetic_order": "antiferromagnetic", "kind_of_order_is_decided_in_this_method": true, "net_moment_μB_per_formula_unit": 0.0, "formation_energy_with_spin_orbit_eV_per_atom": -0.909, "band_gap_with_spin_orbit_eV": 0.91, "dimensions_of_bonding": 3, "is_polar": false, "nearest_neighbours_Å": {"Co–O": 1.87, "I–O": 1.89, "K–O": 2.73}, "neighbours": {"K": "6 O at 2.73 Å", "Co": "6 O at 1.87 Å [CoO₆ octahedron, angles 81 to 98°]", "I": "6 O at 1.89 Å [IO₆ octahedron, angles 80 to 98°]", "O": "1 Co at 1.87 Å, 1 I at 1.89 Å (Co–O–I 99°) and 1 K at 2.73 Å"}, "lowest_mixture_of_other_formulas": [{"formula": "KCo4O8", "space_group": "I4/m", "share_of_atoms": 0.333, "formation_energy_eV_per_atom": -1.361, "structure_is_by_analogy": true}, {"formula": "KIO3", "space_group": "R3", "share_of_atoms": 0.299, "formation_energy_eV_per_atom": -0.994, "structure_is_from": "the Materials Project"}, {"formula": "K3Co(IO3)6", "space_group": "Fdd2", "share_of_atoms": 0.239, "formation_energy_eV_per_atom": -0.747, "structure_is_by_analogy": true}, {"formula": "O2", "space_group": "C2/m", "share_of_atoms": 0.128, "formation_energy_eV_per_atom": -0.028, "structure_is_from": "the Materials Project"}], "energy_above_that_mixture_meV_per_atom": 15}, "notes_on_the_results": {"notes": ["Through its 6 O, Co shares edges with 3 I. Through its 6 O, I shares edges with 3 Co. That count leaves out K.", "The formation energy is relative to bcc K, ferromagnetic fcc Co (lower in r²SCAN than its usual form), solid I₂ and O₂ molecules.", "In its magnetic order, a distortion strains the crystal by up to 0.6% and shifts atoms by up to 0.06 Å, which is averaged out in the structure that is given. Before that averaging, Co has 6 O at 1.81 to 1.91 Å.", "Without a U, the gap in r²SCAN of a compound with moments on an open d shell can be several times too narrow."]}, "run_times": {"relaxation_and_ground_state": ["The learned potential PET-OMat, first guess at the structure, which DFT may not use (9 atoms): 8 s on 4 vCPUs (Intel Xeon).", "r²SCAN single point, 6 runs (9 atoms, spin-polarised): from 27 s (180 k-points, light settings) to 69 s (384 k-points, light settings) on 4 vCPUs (Intel Xeon), summing to 4.9 min.", "r²SCAN single point, 3 runs (spin-polarised): from 13 s (18 atoms, 147 k-points, light settings) to 43 s (9 atoms, 800 k-points) on 16 vCPUs (Intel Xeon), summing to 90 s.", "r²SCAN relaxation, 2 runs (9 atoms, 294 k-points, spin-polarised): 63 s (5 steps) and 1.9 min (9 steps) on 16 vCPUs (Intel Xeon).", "r²SCAN single point, 5 runs (light settings): from 10 s (9 atoms, 294 k-points) to 29 s (9 atoms, 180 k-points, spin-polarised) on 4 vCPUs (Intel Xeon), summing to 2.0 min.", "r²SCAN single point, 9 runs (spin-polarised): from 11 s (18 atoms, 96 k-points, light settings) to 2.1 min (36 atoms, 96 k-points, light settings) on 16 vCPUs, summing to 5.8 min.", "r²SCAN relaxation, 5 runs (spin-polarised): from 33 s (9 atoms, 144 k-points, 9 steps) to 3.7 min (36 atoms, 72 k-points, 6 steps) on 16 vCPUs (Intel Xeon), summing to 8.9 min.", "r²SCAN single point with band energies, 3 runs (36 atoms, spin-polarised): from 27 s (24 k-points, bands at 11 k-points) to 3.4 min (72 k-points, bands at 107 k-points) on 16 vCPUs (Intel Xeon), summing to 5.2 min.", "r²SCAN+SOC single point with band energies (36 atoms, 24 k-points, bands at 11 k-points): 80 s on 16 vCPUs (Intel Xeon).", "Together these used 7.3 vCPU-hours."]}}